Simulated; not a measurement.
{"formula": "TiIrPtZn", "space_group": "F-43m", "property": "Bader charges", "method": {"name": "r²SCAN, with Bader's analysis of the density", "program": "our DFT code", "known_error": "In our tests on over 100 crystals, our DFT code's and VASP's mean charges of an element differed by 0.01 e in the median, and by about 0.3 e at most, in perchlorates, where our DFT code's match a calculation with all the electrons."}, "notes": ["A Bader charge is not an oxidation state: in a salt it's usually smaller, and in an alloy it also counts how the atoms share the space.", "Our own script averages the atoms' charges, and gives any maximum of the density on a bond between two like atoms of a non-metal or metalloid to those atoms.", "Electrons between the atoms, as in an electride, count as an atom's unless the density has a maximum there.", "The values leave out spin–orbit coupling."], "structure": {"cell": {"a": 6.147}, "sites": [["Ti", "4a", 0, 0, 0], ["Ir", "4c", 0.25, 0.25, 0.25], ["Pt", "4d", 0.75, 0.75, 0.75], ["Zn", "4b", 0.5, 0.5, 0.5]], "relaxed_in": "r²SCAN", "starting_structure": "a calculated one from the Alexandria database"}, "values": {"mean_charges_e": {"Ti": 1.63, "Ir": -1.11, "Pt": -1.06, "Zn": 0.54}, "mean_basin_volumes_Å3": {"Ti": 8.7, "Ir": 19.8, "Pt": 19.3, "Zn": 10.3}}, "ground_state": {"method": "r²SCAN", "program": "our DFT code", "energy_above_hull_meV_per_atom": 103, "magnetic_order": "none"}, "run_times": {"this_property": ["Our DFT code, r²SCAN single point with Bader charges (4 atoms, 15×15×15 k-mesh): 14 s on 4 vCPUs (Intel Xeon)."]}}